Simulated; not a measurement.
{"formula": "LaZn3Ga2", "space_group": "C2/m", "property": "Bader charges", "method": {"name": "r²SCAN, with Bader's analysis of the density", "program": "our DFT code", "known_error": "In our tests on over 100 crystals, our DFT code's and VASP's mean charges of an element differed by 0.01 e in the median, and by about 0.3 e at most, in perchlorates, where our DFT code's match a calculation with all the electrons."}, "notes": ["A Bader charge is not an oxidation state: in a salt it's usually smaller, and in an alloy it also counts how the atoms share the space.", "Our own script averages the atoms' charges, and gives any maximum of the density on a bond between two like atoms of a non-metal or metalloid to those atoms.", "Electrons between the atoms, as in an electride, count as an atom's unless the density has a maximum there."], "values": {"mean_charges_e": {"La": 1.43, "Zn": -0.11, "Ga": -0.56}, "mean_basin_volumes_Å3": {"La": 23.4, "Zn": 16.6, "Ga": 20.1}}, "structure": {"cell": {"a": 15.541, "b": 4.211, "c": 7.632, "beta": 114.83}, "sites": [["La", "4i", 0.1508, 0, 0.0778], ["Zn", "4i", 0.0314, 0, 0.3684], ["Zn", "4i", 0.3149, 0, 0.5486], ["Zn", "4i", 0.3998, 0, 0.3113], ["Ga", "4i", 0.1918, 0, 0.6892], ["Ga", "4i", 0.4794, 0, 0.8249]], "relaxed_in": "r²SCAN", "starting_structure": "a calculated one from the Alexandria database"}, "ground_state": {"method": "r²SCAN", "program": "our DFT code", "energy_above_hull_meV_per_atom": 65, "magnetic_order": "none"}, "run_times": {"this_property": ["Our DFT code, r²SCAN single point with Bader charges (12 atoms, 432 k-points): 23 s on 16 vCPUs (AMD EPYC)."]}}